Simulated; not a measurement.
{"formula": "Bi3In5S12", "space_group": "C2/m", "property": "point defect", "of": {"defect": "S on In's site", "site": ["In", "2a", 0, 0, 0]}, "method": {"name": "r²SCAN supercell at one k-point, searched from several starting structures in PBEsol, corrected for its size, and set against HSE06's band edges", "program": "VASP 6.6.1, with our DFT code for the band edges and the permittivity, and pydefect 0.10.1 for the correction"}, "notes": ["The remaining notes are on the crystal's structure and ground state.", "With spin–orbit coupling a gap in r²SCAN is usually too narrow, so it needn't be nearer the real one than the gap without."], "caution": "Some of these results are doubtful; see the notes after them.", "structure": {"cell": {"a": 33.42, "b": 3.893, "c": 14.465, "beta": 90.37}, "sites": [["Bi", "4i", 0.1344, 0, 0.4855], ["Bi", "4i", 0.3228, 0, 0.7698], ["Bi", "4i", 0.447, 0, 0.2903], ["In", "2a", 0, 0, 0], ["In", "2c", 0, 0, 0.5], ["In", "4i", 0.0699, 0, 0.22], ["In", "4i", 0.2179, 0, 0.9161], ["In", "4i", 0.3264, 0, 0.2799], ["In", "4i", 0.4022, 0, 0.0058], ["S", "4i", 0.0057, 0, 0.3186], ["S", "4i", 0.0621, 0, 0.9013], ["S", "4i", 0.1144, 0, 0.6816], ["S", "4i", 0.1251, 0, 0.1028], ["S", "4i", 0.1931, 0, 0.3483], ["S", "4i", 0.2217, 0, 0.7372], ["S", "4i", 0.2277, 0, 0.0902], ["S", "4i", 0.3185, 0, 0.459], ["S", "4i", 0.3376, 0, 0.1016], ["S", "4i", 0.397, 0, 0.6897], ["S", "4i", 0.4473, 0, 0.473], ["S", "4i", 0.4661, 0, 0.8947]], "relaxed_in": "r²SCAN", "starting_structure": "a calculated one from the Materials Project"}, "values": {"host_band_gap_eV": 2.09, "stable_charges": [1, 0, -1], "transition_levels": [{"charges": "+1/0", "above_valence_band_eV": 0.75, "below_conduction_band_eV": 1.34}, {"charges": "0/-1", "above_valence_band_eV": 0.79, "below_conduction_band_eV": 1.31}], "formation_energy_with_fermi_level_at_valence_band_top_eV": {"+1": 0.76, "0": 1.51, "-1": 2.29}, "formation_energy_with_fermi_level_in_mid_gap_eV": 1.25, "growth_for_these_energies": {"favours_the_defect": "most", "chemical_potentials_from_elements_at_0_K_eV": {"S": 0.0, "In": -1.92}, "in_equilibrium_with": ["the phases into which the crystal would decompose, in its place", "elemental S", "solid In₂S₃ from the Materials Project"]}, "opposite_growth": {"chemical_potentials_from_elements_at_0_K_eV": {"S": -0.73, "In": -0.82}, "in_equilibrium_with": ["the phases into which the crystal would decompose, in its place", "elemental Bi", "solid In₂S₃ from the Materials Project", "solid BiInS₃ (structure by analogy)"], "adds_to_formation_energy_eV": 1.83}, "unpaired_electrons": {"+1": 0, "0": 1, "-1": 0}, "capture_of_a_carrier": {"charge_before": 0, "captures": "electron", "zero_phonon_line_eV": 1.31, "relaxation_energy_eV": 0.29, "mean_phonon_energy_meV": 28, "huang_rhys_factor": null, "classical_barrier_to_nonradiative_capture_eV": 0.87, "emission_peak_if_radiative_eV": 1.01, "emission_width_at_300_K_eV": 0.3}}, "ground_state": {"method": "r²SCAN", "program": "our DFT code", "energy_above_hull_meV_per_atom": 10, "magnetic_order": "none"}, "notes_on_the_results": {"notes": ["Charges from +3 to −1 were calculated, in a supercell of 120 atoms whose images lie 11.7 Å apart. There, at one mean-value k-point, away from Γ, VASP relaxed 20 defect structures with PBEsol, and then, with r²SCAN, the best at each charge that the defect held. A relaxation stops, often at its first step in the second functional, once it is predicted to gain under 4 meV more in the first or 8 meV in the second, and that gain is counted. One that runs out of steps may have up to 50 meV left. The size correction (after Kumagai and Oba) uses a static permittivity of 28 to 63 by axis. Of three sites it is on the one that is lowest at a charge of +3, by 0.25 and 0.49 eV in PBEsol. Its other charges were started only there, and on another site its levels may differ. Of the ten sites that In has, only three were calculated.", "Aligned by the mean electrostatic potential, HSE06's valence-band top lies 0.33 eV below r²SCAN's, and its conduction-band bottom 0.12 eV above r²SCAN's, whose gap is 1.65 eV with the supercell's settings. These values leave out spin–orbit coupling, which narrows the ground state's gap by 0.12 eV. Unless it is said below, a deep level stays put while those edges move, so its depth changes by that edge's shift.", "At a charge of +1, it has 3 S at 2.09 to 2.18 Å, where In had 6 S at 2.53 to 2.72 Å (of which 3 S are now 2.96 to 3.18 Å away), and lies 0.5 Å off the site. At a charge of 0, with one unpaired electron and 39% of the atoms' spin on one S, it has 2 S at 2.06 Å, where In had 6 S at 2.53 to 2.72 Å (of which 4 S are now 2.96 to 3.18 Å away), and lies 0.6 Å off the site. At a charge of −1, it has 2 S at 2.08 Å, where In had 6 S at 2.53 to 2.72 Å (of which 4 S are now 3.06 to 3.13 Å away), and lies 0.5 Å off the site.", "These energies put the crystal 10 meV per atom above its competing phases of other formulas, which is within the functional's error, so it is taken as level with them, which narrows the chemical potentials' range or fixes them.", "At a charge of 0 the defect can capture an electron from the conduction-band bottom, which frees 1.31 eV. The atoms then move, by 13.2 amu^½ Å in mass-weighted distance, and give 0.29 eV to phonons, so the emission peaks at 1.01 eV. Of that relaxation, 0.11 eV is the correction for the cell's size, mostly for the ions' polarisation beyond it. The motion and its forces are only those within the cell. By the forces that set off that motion, the phonons' mean energy is 28 meV, and so the Huang–Rhys factor is 11. That makes the band 0.21 eV wide at half its height in the cold, and 0.30 eV at 300 K. The two states' parabolas cross 0.87 eV up, which is the classical barrier to capture without light. Any error in HSE06's gap passes into these energies. Stiff modes rule the phonons' mean energy, and far softer ones the atoms' motion, so that Huang–Rhys factor can't be trusted. In our tests in GaN, this method's emission peaks were 0.15 to 0.9 eV too low.", "The charge 0 is stable by only 0.02 eV, which is within this method's error, so it may not be stable at all. Only the nearest neighbours are listed, so longer bonds may be left out.", "The remaining notes are on the crystal's structure and ground state.", "The crystal's relaxation began in space group P1 with 40 atoms in the primitive cell, and ended within 0.03 Å of the higher symmetry of space group C2/m.", "The ground state's band edges weren't searched for again with spin–orbit coupling, so its gap with that may be too wide.", "Spin–orbit coupling narrows the gap in r²SCAN little, if at all. In our tests on such compounds of Pb, Bi or Po, that gap was typically 20 to 30% narrower than HSE06's, which may itself be too wide."], "on_the_method": {"known_error": "This sort of defect wasn't checked systematically, but donors' levels deeper than 0.1 eV were 0.4 eV from measured ones on average, and anion vacancies' 0.6 eV; formation energies were 0.5 eV off for Schottky and Frenkel pairs, nearly all in halides, and a like calculation of neutral oxygen vacancies was 0.8 eV off."}}, "run_times": {"this_property": ["Our DFT code, r²SCAN single point, 2 runs (40 atoms): 12 s (10 k-points) and 76 s (48 k-points) on 16 vCPUs (Intel Xeon).", "Our DFT code, HSE06 single point with band energies (40 atoms, 6 k-points, bands at 4 k-points): 5.5 min on 32 vCPUs (Intel Xeon).", "Our DFT code, r²SCAN single point with band energies (40 atoms, 20 k-points, bands at 4 k-points): 17 s on 16 vCPUs (AMD EPYC).", "Our DFT code, r²SCAN DFPT Γ-point phonons, permittivity and Born charges with their ground state (40 atoms, 20 k-points, further k-points of its own for the field's response): 21 min on 16 vCPUs (Intel Xeon).", "Our DFT code, r²SCAN DFPT Γ-point phonons with their ground state (40 atoms, 64 k-points): 74 min on 16 vCPUs (Intel Xeon).", "pydefect, finite-size charge corrections, 29 runs: 2 to 10 s each on 4 vCPUs (AMD EPYC), summing to 2.2 min.", "Its runs, timed or not, include those on the perfect crystal, and any on an element, but not those behind its hull of competing phases."]}}